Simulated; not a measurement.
{"fragment": "SiCl4", "formula": "SiCl4", "face": "C54-TiSi₂(131)", "about": "Part of a network of reactions for the thermal atomic layer deposition of TiSi2 on itself. The slab was cut from the crystal at rev-vdW-DF2's lattice (a = 4.805, b = 8.267, c = 8.541 Å), and is 7.5 Å thick, with its lowest 50% of atoms held and Si and Ti outermost. In rev-vdW-DF2 its surface energy is 10% above that of the lowest face that was tried, (111), at chemical potentials midway between those of the film's equilibria with its two neighbouring solids. In rev-vdW-DF2's tests of this slab with Cl, CO and an adatom, a finer k-mesh than the energies' moved an energy of adsorption by up to 0.01 eV (0.8%), a wider cell (where the site was the same) by 0.008 eV (0.5%), and more held layers by 0.01 eV (0.7%), where the percentages are of those energies' mean size. By rev-vdW-DF2's static energies this ending would take up more Si even at the film's Si-poor limit, so a lone fragment here binds to a face that would probably be partly covered. The film is taken to be this form of the crystal, though it may grow in another, or be amorphous.", "method": "Plane-wave PAW DFT. rev-vdW-DF2 made the structures and vibrations, from starts that learned potentials proposed, and r²SCAN+rVV10, optB88-vdW and RPBE are single points on those structures. optB88-vdW is close kin to rev-vdW-DF2, so their agreement shows little, and RPBE has no dispersion, so it binds large fragments too weakly. A star marks what is adsorbed. Each fragment is alone in its cell on a clean face, where a film that grows is crowded and rough. Energies are electronic, with no zero-point energy unless they say so. The slab is Ti24Si48, with its lowest 36 atoms held, in a cell of 1.11 nm² by 27.5 Å, with a dipole correction. Its k-mesh is 2×2 shifted for structures and 3×3 shifted for energies, which are extrapolated from a Gaussian smearing of 0.2 eV. Each energy had a search for lower electronic states. rev-vdW-DF2's also tested for a magnet, and the other methods have spin only where it found one. Free molecules and solids were relaxed in rev-vdW-DF2 too, in cells and meshes of their own, and each method has one cutoff for them and the slab. Atoms count as bonded within 1.22 times the sum of their covalent radii plus 0.1 Å, and hollows of different stacking aren't told apart. Wavenumbers are with the slab held still, so by the reduced mass the stretch of a bond to one of its atoms is too low, by up to about half where that atom is much the lighter.", "search": "The learned potential PET-MAD relaxed 112 starts, which were made by bringing the free molecule down onto the face, so a form that lies behind a barrier isn't among them. It then tried 96 changes to the lowest. Another learned potential relaxed 144 more starts. DFT relaxed 5 of the proposed structures.", "known_errors": ["Against 9 binding energies of H, O and small molecules on Ru, Rh and Ir, derived from measurements, the mean absolute error was 0.33 eV (29% of the mean size) in rev-vdW-DF2, 0.49 (43%) in r²SCAN+rVV10, 0.33 (29%) in optB88-vdW and 0.29 (25%) in RPBE. In rev-vdW-DF2, all of them were too strong. RPBE's error is mostly that of NH₃ and two alkanes, which it binds too weakly or not at all. In rev-vdW-DF2, 7 differences between them of over 0.2 eV (0.61 on average) were 25% off, and 100% had the right sign. So rev-vdW-DF2 missed our pass mark (0.2 eV and 25%, with differences under 50% off and 85% right in sign). Trends between faces are barely tested. No measured case had a halogen, a precursor or a large ligand, or was on Mo or a compound.", "A random 75 early fragments were searched again, about three times as hard and from another seed. In rev-vdW-DF2 that found a state over 0.1 eV lower (3% of a mean formation energy) in 6 of them, by at most 0.8 eV. The larger ones among them had had about 50 to 65 starts on PET-MAD, where later ones have 112."], "adsorption_energy_eV": {"reaction": "SiCl4(g) → SiCl4*", "rev-vdW-DF2": -0.8, "r²SCAN+rVV10": -0.83, "optB88-vdW": -0.89, "RPBE": 0.18, "range": "1.07 eV, 159% of their mean size (0.09 eV without RPBE)", "signs": "differ, but only by RPBE's"}, "formation_energy_eV": {"reaction": "4 HCl(g) + SiH4(g) → SiCl4* + 4 H2(g)", "rev-vdW-DF2": -3.96, "r²SCAN+rVV10": -4.15, "optB88-vdW": -4.15, "RPBE": -2.57, "range": "1.58 eV, 43% of their mean size (0.19 eV without RPBE)", "signs": "agree"}, "desorption": {"about": "Whole, by detailed balance with an ideal gas, assuming that every collision sticks with no barrier, on 15 sites a nm². It may react sooner. The adsorbate's atoms vibrate harmonically on a rigid slab, with imaginary modes and those under 50 cm⁻¹ raised to that, which understates the entropy of what is loosely bound.", "°C": [200, 300, 400], "rev-vdW-DF2_zero_point_change_on_adsorbing_eV": 0.01, "free_energy_of_adsorption_at_10_Pa_eV": {"rev-vdW-DF2": [0.39, 0.62, 0.85], "r²SCAN+rVV10": [0.36, 0.59, 0.82], "optB88-vdW": [0.29, 0.53, 0.76]}, "log10_rate_constant_per_s": {"rev-vdW-DF2": [7.9, 9.2, 10.1], "r²SCAN+rVV10": [7.6, 9.0, 9.9], "optB88-vdW": [6.9, 8.4, 9.4], "range": [1.0, 0.8, 0.7]}, "unbound_at_this_structure_or_too_weakly_bound_for_a_rate_in": ["RPBE"]}, "in_rev-vdW-DF2": {"bonded": "Cl to 1 Ti (×2)", "bonds_to_the_slab_Å": {"Cl1–Ti(s)": [2.69], "Cl3–Ti(s)": [2.75]}, "own_bonds_Å": {"Cl1–Si2": 2.09, "Si2–Cl3": 2.09, "Si2–Cl4": 2.03, "Si2–Cl5": 2.02}, "bader_charge_e": -0.12, "bader_charges_e": {"Cl1": -0.75, "Si2": 2.8, "Cl3": -0.75, "Cl4": -0.7, "Cl5": -0.72}, "work_function_eV": {"clean": 4.38, "with_it": 3.84}, "d_band_centre_of_the_bonded_atoms_when_clean_eV": 0.95, "largest_move_of_a_slab_atom_Å": 0.07, "wavenumbers_cm-1": "24 27 36 54 68 76 133 153 186 201 205 328 500 552 606", "structure_Å": "Cl1 0.00 0.00 2.58; Si2 0.72 1.76 3.43; Cl3 2.57 2.28 2.62; Cl4 1.09 1.32 5.38; Cl5 -0.63 3.25 3.25; Ti(s) -0.61 -0.30 -0.03; Ti(s) 2.99 2.92 -0.02"}, "run_times": ["a search for a fragment's poses with the learned potential PET-MAD (77 atoms): 708 s on 16 vCPUs (Intel Xeon).", "relaxations with a learned potential, and not DFT (77 atoms): 11 s on one shared H100.", "rev-vdW-DF2 relaxation of a slab, 6 runs (72 to 77 atoms): 31 to 202 s each on 16 vCPUs (AMD EPYC, Intel Xeon).", "rev-vdW-DF2 single point on a slab, with a search for lower electronic states, 3 runs (72 to 77 atoms): 82 to 1,055 s each on 16 vCPUs (AMD EPYC, Intel Xeon).", "r²SCAN+rVV10 single point on a slab, with a search for lower electronic states, 2 runs (72 to 77 atoms): 128 to 293 s each on 16 vCPUs (Intel Xeon).", "optB88-vdW single point on a slab, with a search for lower electronic states, 2 runs (72 to 77 atoms): 39 to 105 s each on 16 vCPUs (AMD EPYC, Intel Xeon).", "RPBE single point on a slab, with a search for lower electronic states, 2 runs (72 to 77 atoms): 40 to 91 s each on 16 vCPUs (AMD EPYC, Intel Xeon).", "rev-vdW-DF2 force constants of an adsorbate by finite differences in the DFT code (77 atoms): 463 s on 16 vCPUs (AMD EPYC)."]}